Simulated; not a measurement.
{"formula": "CsK2TaTe4", "space_group": "I-42m", "property": "band gap", "method": {"name": "HSE06, without phonons or spin–orbit coupling, but for the values that name the coupling", "program": "dft", "known_error": "In our tests on 150 semiconductors to which it gave 1 to 4 eV, HSE06 missed the measured gap by 0.3 eV on average, and was up to about 1 eV too narrow in ionic ones."}, "notes": ["The change that spin–orbit coupling makes to the gap is from HSE06 made self-consistent with it.", "In our tests on 16 gaps under 4 eV, HSE06 with the coupling was 0.2 eV narrower than measured on average, and it can be 1 eV narrower in an ionic crystal.", "Coordinates of k are in the reciprocal axes of the conventional cell."], "values": {"band_gap_eV": 1.88, "gap_type": "direct", "valence_top_at": "zone-boundary point k = (0, 0, 1)", "conduction_bottom_at": "zone-boundary point k = (0, 0, 1)", "least_direct_gap_eV": 1.88, "band_gap_with_spin_orbit_eV": 1.76, "least_direct_gap_with_spin_orbit_eV": 1.76}, "structure": {"cell": {"a": 8.464, "c": 9.121}, "sites": [["Cs", "2a", 0, 0, 0], ["K", "4c", 0, 0.5, 0], ["Ta", "2b", 0, 0, 0.5], ["Te", "8i", 0.1794, 0.1794, 0.3347]], "relaxed_in": "r²SCAN+rVV10", "starting_structure": "a calculated one from the Open Quantum Materials Database"}, "ground_state": {"method": "r²SCAN+rVV10", "program": "dft", "energy_above_hull_meV_per_atom": 35, "band_gap_eV": 1.45, "band_gap_with_spin_orbit_eV": 1.35, "magnetic_order": "none"}, "run_times": {"this_property": ["HSE06 single point with band energies, 2 runs (8 atoms): 8 s (16 k-points, bands at 1 k-point) and 28 s (75 k-points, bands at 2 k-points) on 16 vCPUs (AMD EPYC).", "HSE06+SOC single point with band energies (8 atoms, 16 k-points, bands at 1 k-point): 69 s on 16 vCPUs (AMD EPYC).", "Together these used 28 vCPU-minutes."]}}